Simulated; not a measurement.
{"formula": "BaPdTeO6", "space_group": "P312", "property": "band gap", "method": {"name": "HSE06, without phonons or spin–orbit coupling, but for the values that name the coupling", "program": "dft", "known_error": "We have no test on such crystals, and in our tests on nine compounds of Pd, Pt or Ir without moments, none an oxide, fluoride or chloride, HSE06 missed the measured gap by 0.3 eV on average, either way."}, "notes": ["If this gap lies between the filled and the empty d levels of Pd, excitations within that shell can absorb light far below it.", "The change that spin–orbit coupling makes to the gap is from HSE06 made self-consistent with it."], "structure": {"cell": {"a": 5.22, "c": 5.841}, "sites": [["Ba", "1a", 0, 0, 0], ["Pd", "1d", "1/3", "2/3", 0.5], ["Te", "1f", "2/3", "1/3", 0.5], ["O", "6l", 0.3798, 0.0095, 0.6873]], "relaxed_in": "r²SCAN", "starting_structure": "a calculated one from the Alexandria database"}, "values": {"band_gap_eV": 3.32, "gap_type": "direct", "valence_top_at": "K", "conduction_bottom_at": "K", "least_direct_gap_eV": 3.32, "band_gap_with_spin_orbit_eV": 3.27, "least_direct_gap_with_spin_orbit_eV": 3.27}, "ground_state": {"method": "r²SCAN", "program": "dft", "energy_above_hull_meV_per_atom": 0, "band_gap_eV": 2.01, "band_gap_with_spin_orbit_eV": 1.96, "magnetic_order": "none"}, "run_times": {"this_property": ["HSE06 single point with band energies, 2 runs (9 atoms): 13 s (48 k-points, bands at 2 k-points) and 22 s (81 k-points, bands at 4 k-points) on 16 vCPUs (AMD EPYC).", "HSE06+SOC single point with band energies (9 atoms, 48 k-points, bands at 2 k-points): 73 s on 16 vCPUs (AMD EPYC).", "Together these used 29 vCPU-minutes."]}}